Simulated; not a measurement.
{"formula": "CaRh3O4", "space_group": "Pm-3n", "property": "plasma frequency and Fermi velocity", "method": {"name": "r²SCAN", "program": "The DFT code and BoltzTraP2 26.3.1", "known_error": "In our tests on 28 metals, its plasma frequencies missed the measured ones by 13% in the median and were mostly too high, most of all in the magnets Fe and FeSn, at 1.7 and 2.6 times the measured."}, "notes": ["BoltzTraP2 interpolated the bands from 280 irreducible k-points. The sums over the Fermi surface are at 300 K, without spin–orbit coupling. The plasma frequency is Drude's, unscreened. All electrons are taken to have one mean free path λ, which isn't calculated. Correlations that make electrons heavier are left out.", "These are the figures of the magnetic order that is given, and can change much with that order.", "The remaining notes are on the crystal's structure and ground state.", "Without a U, r²SCAN can turn an insulating oxide or halide with moments into a metal.", "r²SCAN can give a metal moments that are too large, or that the real one lacks, and can choose the wrong order."], "caution": "The crystal's structure or ground state is in some doubt; see the notes after the results.", "structure": {"cell": {"a": 5.685}, "sites": [["Ca", "2a", 0, 0, 0], ["Rh", "6c", 0.25, 0, 0.5], ["O", "8e", 0.25, 0.25, 0.25]], "relaxed_in": "r²SCAN", "starting_structure": "a calculated one from the Alexandria database"}, "values": {"plasma_frequency_eV": 3.55, "rms_fermi_velocity_1e5_m_per_s": 3.33, "resistivity_times_mean_free_path_1e-16_ohm_m2": 16.3, "spin_polarisation_of_current_percent": 10}, "ground_state": {"method": "r²SCAN", "program": "dft", "energy_above_hull_meV_per_atom": 39, "magnetic_order": "ferromagnetic", "kind_of_order_is_decided_in_this_method": false}, "notes_on_the_results": {"notes": ["The mean plasma frequency is 2.63 eV for the majority spin and 2.39 eV for the minority spin, which add in squares. In these sums the two spins have 0.11 and 0.39 states per eV and atom, with root-mean-square velocities of 5.34 and 2.52 × 10⁵ m/s. With one relaxation time, the current's spin polarisation is 10%, in favour of the majority spin.", "The remaining notes are on the crystal's structure and ground state.", "The magnetic order is undecided, since a rougher run with opposed spins, which are slight within the atomic spheres, ended near or below parallel spins and wasn't followed up."]}, "run_times": {"this_property": ["r²SCAN single point with band energies, 7 runs (16 atoms, 500 k-points, spin-polarised): from 11 s (bands at 28 k-points) to 50 s (bands at 320 k-points) on 16 vCPUs (AMD EPYC), summing to 3.2 min.", "BoltzTraP2, band interpolation and Boltzmann transport, 4 runs (16 atoms, 21 bands): from 15 s (28 irreducible k-points) to 19 s (280 irreducible k-points) on 4 vCPUs (AMD EPYC), summing to 70 s.", "Together these used 56 vCPU-minutes."]}}